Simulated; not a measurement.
{"material": "amorphous SiO₂/largely crystalline HfO₂ with an oxide layer of 50% Ag and 50% Mg", "family": "dipole layers between amorphous silica and largely crystalline hafnia", "design": {"dopant": "Mg", "codopant": "Ag", "share": 50}, "added_cations_1e14_per_cm2": {"Ag": 3.63, "Mg": 3.63}, "method": "Learned potentials made this structure. NEP89 quenched the two films, and PET-MAD relaxed them, and then, with every mass set to 25 u, melted the middle of the stack at 5000 K, held it at 3200 K for 4.5 ps, cooled it to 1400 K in 9 ps and then to 100 K, and relaxed it. r²SCAN at 500 eV (PAW, Γ point, dipole correction) then relaxed it for up to 12 steps, towards 0.12 eV/Å. Atoms tagged 0 stayed where the potentials put them, and those tagged 2 moved as one body. The undoped stacks' and crystalline oxides' values were calculated beforehand in the DFT code, with the same PAW files. A threshold shift is the vacuum step of a blank, which is the same stack with a layer of HfO₂, less this stack's.", "check_against_measurements": "This method missed its check: for six elements, differences between mean shifts were 0.32 V off, where 0.25 was allowed and predicting no change gives 0.44. That supports a large change's direction, and not its size. The other quantities are unchecked. No measured shift was compared for Ag.", "limits": "There is no silicon channel, gate metal or fixed charge, and the layer was put at the interface by hand. The potentials have no explicit long-range electrostatics. PET-MAD's energies favour large dipoles more than r²SCAN's do, so it probably exaggerates differences between layers. The slab's free faces can set its gap. The melt's height is fixed by an assumed volume for each oxide, which the added thickness mostly repeats.", "note": "This is one small glass. Its step scatters from glass to glass by 0.6 to 1.2 V, depending on the layer, so only the mean of many is a prediction. A state's shares are as the DFT code divides it among the atoms, and another division would give other shares.", "zero_of_the_shifts": "The blank only adds HfO₂ to HfO₂, which should shift nothing, yet its vacuum step lies 0.26 ± 0.05 V from that of the stack with no layer, for an unknown cause. So the zero of these shifts is unsure by about that much, and those from the blank were mostly more negative than the measured ones.", "threshold_shift_of_all_cells_V": {"mean": -0.776, "standard_error": 0.081, "cells": 123, "mean_from_the_stack_with_no_layer": -0.506}, "r2SCAN": {"vacuum_step_hafnia_less_silica_eV": -0.549, "slab_gap_eV": 2.514, "highest_filled_state_shares": {"O": 0.55, "Si": 0.0, "Hf": 0.03, "Ag": 0.42, "Mg": 0.0}, "lowest_empty_state_shares": {"O": 0.47, "Si": 0.03, "Hf": 0.06, "Ag": 0.36, "Mg": 0.09}, "threshold_shift_V": -1.374, "largest_force_left_eV_per_angstrom": 0.266, "dopants": {"Ag": {"effective_coordination_number": 3.05, "oxygen_bond_angstrom": 2.26, "share_of_its_oxygens_on_Si": 0.36, "share_of_its_oxygens_on_Hf": 0.73}, "Mg": {"effective_coordination_number": 4.24, "oxygen_bond_angstrom": 2.037, "share_of_its_oxygens_on_Si": 0.64, "share_of_its_oxygens_on_Hf": 0.64}}, "Si_O_Si_bridges": 42, "oxygens_on_one_Si": 12, "O_O_bonds": 0}, "structure_from_the_learned_potentials": {"cell_angstrom": [10.5, 10.5, 28.0], "elements": "O O O O O Si O Si O O O O Si O Si O Si O Si O O O O Si O Si Si Si O Si O O O Si O Si Si O Si Si O O Si O O Si O Si O O O O O O O Si Si O O O O Si O O O O O O Si O O Si O O O O Hf O Hf Hf Hf Hf O O O O O O O Hf O O O O O O Hf O Hf Hf O O O O O O Hf O O O O Hf O Hf O O O Hf O Hf O O O O Hf O O O O O Hf Hf Hf O O Hf Hf O O Hf O Hf Hf Hf O Ag O Ag Ag Mg O Ag O O O Mg Mg Mg", "tags": "11101000101010011001111111101001000111111101001000110011101000000100001011211122222121222121112122121111212211212121222222112212221211111211211211111111111111", "positions_angstrom": [[4.523, 1.369, 10.415], [2.569, 7.713, 9.874], [5.657, 3.217, 11.748], [7.817, 4.798, 7.976], [10.335, 3.778, 12.161], [1.522, 1.25, 6.225], [5.402, 3.393, 7.719], [4.64, 0.647, 6.356], [2.255, 8.451, 15.052], [2.52, 8.545, 5.405], [4.016, 4.013, 9.835], [1.077, 5.396, 6.706], [4.686, 0.13, 9.394], [9.558, 6.74, 7.937], [8.636, 4.002, 6.82], [9.334, 0.936, 8.941], [2.404, 7.587, 11.489], [3.071, 0.876, 6.111], [10.462, 2.067, 8.578], [2.516, 8.977, 12.349], [9.344, 7.523, 15.343], [7.522, 7.07, 9.357], [3.062, 0.377, 13.896], [9.145, 4.809, 11.685], [9.577, 1.098, 11.507], [8.686, 8.826, 14.614], [3.021, 9.253, 13.882], [1.106, 8.886, 6.122], [7.968, 3.803, 11.284], [4.436, 5.568, 5.724], [0.708, 10.421, 5.662], [0.595, 2.585, 9.994], [4.964, 9.688, 5.723], [10.241, 6.297, 6.518], [1.336, 2.779, 5.62], [6.996, 8.403, 10.152], [4.287, 2.857, 11.002], [5.782, 9.416, 9.685], [2.532, 1.839, 13.47], [8.585, 0.53, 10.302], [3.698, 6.748, 12.082], [9.482, 5.431, 10.197], [2.011, 4.146, 6.252], [8.337, 9.401, 10.389], [1.316, 8.785, 7.749], [4.153, 4.334, 8.204], [1.099, 1.624, 12.708], [5.995, 3.208, 6.195], [0.04, 7.7, 5.74], [4.352, 5.691, 7.345], [8.871, 6.004, 12.727], [6.585, 7.833, 11.592], [7.597, 3.036, 6.089], [9.241, 5.176, 5.85], [3.14, 10.13, 9.366], [0.21, 2.315, 11.554], [7.105, 2.5, 11.702], [9.753, 3.099, 7.561], [7.523, 1.822, 13.06], [5.626, 4.54, 5.33], [3.855, 8.33, 7.644], [4.02, 8.399, 6.014], [4.667, 7.1, 5.278], [5.421, 1.825, 5.591], [1.115, 1.322, 7.77], [7.227, 1.383, 10.483], [2.792, 3.655, 7.605], [5.012, 0.698, 7.94], [2.661, 8.774, 8.666], [3.067, 4.83, 5.21], [2.407, 2.532, 14.946], [8.626, 5.834, 8.906], [6.086, 5.626, 13.972], [5.714, 1.294, 15.125], [2.163, 2.087, 22.789], [6.008, 9.616, 16.979], [4.066, 9.733, 18.672], [5.784, 8.46, 19.134], [7.413, 8.485, 22.362], [2.161, 5.899, 21.267], [0.412, 8.486, 22.364], [0.413, 3.235, 22.364], [7.413, 7.012, 20.974], [9.232, 0.45, 19.103], [0.412, 9.737, 20.78], [8.519, 10.237, 15.398], [0.413, 1.764, 20.974], [5.664, 7.34, 22.788], [0.413, 4.486, 20.781], [5.406, 7.23, 13.018], [9.16, 9.779, 22.735], [3.636, 8.169, 17.563], [2.163, 5.663, 19.102], [0.721, 8.086, 17.645], [9.161, 2.087, 22.788], [7.475, 1.288, 17.525], [3.913, 8.485, 22.365], [7.411, 1.762, 20.974], [5.558, 1.491, 17.024], [5.662, 5.898, 21.266], [3.971, 5.854, 17.015], [2.159, 0.054, 19.126], [5.484, 5.731, 19.103], [7.319, 6.546, 16.785], [2.162, 7.338, 22.79], [9.403, 9.261, 13.23], [5.661, 0.649, 21.264], [9.162, 7.338, 22.789], [3.676, 0.596, 17.094], [0.592, 0.502, 16.996], [3.91, 4.485, 20.783], [0.323, 9.743, 18.672], [7.412, 9.736, 20.778], [2.164, 7.024, 16.576], [3.91, 9.735, 20.781], [0.875, 7.09, 11.672], [2.16, 9.78, 22.738], [2.162, 0.65, 21.265], [0.413, 7.013, 20.975], [9.162, 0.65, 21.263], [5.662, 2.089, 22.789], [5.662, 4.53, 22.74], [8.829, 8.645, 18.313], [9.354, 5.777, 19.082], [7.412, 3.234, 22.364], [3.912, 1.763, 20.975], [10.026, 3.02, 17.743], [3.912, 7.011, 20.978], [7.41, 4.486, 20.781], [2.159, 4.53, 22.741], [9.288, 6.94, 17.433], [9.162, 5.899, 21.265], [7.298, 9.932, 18.643], [0.378, 5.699, 16.986], [5.557, 0.613, 19.13], [2.155, 1.79, 16.848], [3.869, 4.558, 18.592], [9.162, 4.528, 22.738], [2.18, 3.23, 18.179], [9.299, 1.505, 16.765], [5.663, 9.78, 22.737], [0.442, 4.521, 18.644], [5.548, 7.105, 17.685], [3.912, 3.234, 22.365], [3.269, 2.741, 12.294], [6.218, 3.305, 14.398], [4.782, 3.216, 17.444], [1.024, 6.185, 13.598], [4.078, 4.934, 14.676], [9.599, 7.786, 11.989], [9.625, 2.227, 15.0], [0.369, 4.023, 15.144], [7.143, 8.255, 14.294], [4.618, 8.816, 14.014], [2.114, 5.541, 15.205], [9.1, 0.858, 13.67], [6.102, 9.867, 15.022], [7.741, 6.341, 14.761]]}, "structure_after_r2SCAN": {"cell_angstrom": [10.5, 10.5, 28.0], "elements": "O O O O O Si O Si O O O O Si O Si O Si O Si O O O O Si O Si Si Si O Si O O O Si O Si Si O Si Si O O Si O O Si O Si O O O O O O O Si Si O O O O Si O O O O O O Si O O Si O O O O Hf O Hf Hf Hf Hf O O O O O O O Hf O O O O O O Hf O Hf Hf O O O O O O Hf O O O O Hf O Hf O O O Hf O Hf O O O O Hf O O O O O Hf Hf Hf O O Hf Hf O O Hf O Hf Hf Hf O Ag O Ag Ag Mg O Ag O O O Mg Mg Mg", "tags": "11101000101010011001111111101001000111111101001000110011101000000100001011211122222121222121112122121111212211212121222222112212221211111211211211111111111111", "positions_angstrom": [[4.494, 1.372, 10.42], [2.54, 7.678, 9.823], [5.607, 3.226, 11.737], [7.817, 4.798, 7.976], [10.442, 3.831, 12.082], [1.522, 1.25, 6.225], [5.402, 3.393, 7.719], [4.64, 0.647, 6.356], [2.203, 8.429, 14.862], [2.52, 8.545, 5.405], [3.996, 4.021, 9.83], [1.077, 5.396, 6.706], [4.659, 0.131, 9.396], [9.558, 6.74, 7.937], [8.636, 4.002, 6.82], [9.346, 0.94, 8.87], [2.523, 7.534, 11.433], [3.071, 0.876, 6.111], [10.462, 2.067, 8.578], [2.468, 8.96, 12.236], [9.382, 7.689, 15.139], [7.534, 7.114, 9.283], [3.0, 0.401, 13.815], [9.107, 4.746, 11.818], [9.485, 1.233, 11.418], [8.658, 8.99, 14.48], [3.003, 9.284, 13.755], [1.106, 8.886, 6.122], [7.959, 3.637, 11.896], [4.436, 5.568, 5.724], [0.708, 10.421, 5.662], [0.632, 2.589, 9.959], [4.964, 9.688, 5.723], [10.241, 6.297, 6.518], [1.336, 2.779, 5.62], [7.015, 8.442, 10.1], [4.228, 2.86, 11.004], [5.702, 9.397, 9.706], [2.431, 1.86, 13.469], [8.504, 0.644, 10.194], [3.874, 6.812, 11.972], [9.241, 5.26, 10.262], [2.011, 4.146, 6.252], [8.218, 9.564, 10.247], [1.316, 8.785, 7.749], [4.153, 4.334, 8.204], [1.027, 1.584, 12.661], [5.995, 3.208, 6.195], [0.04, 7.7, 5.74], [4.352, 5.691, 7.345], [8.984, 5.961, 12.868], [6.692, 7.835, 11.54], [7.597, 3.036, 6.089], [9.241, 5.176, 5.85], [3.106, 10.14, 9.357], [0.212, 2.344, 11.506], [6.974, 2.354, 11.718], [9.753, 3.099, 7.561], [7.167, 1.197, 12.793], [5.626, 4.54, 5.33], [3.855, 8.33, 7.644], [4.02, 8.399, 6.014], [4.667, 7.1, 5.278], [5.421, 1.825, 5.591], [1.115, 1.322, 7.77], [7.233, 1.646, 10.245], [2.792, 3.655, 7.605], [5.012, 0.698, 7.94], [2.661, 8.774, 8.666], [3.067, 4.83, 5.21], [2.178, 2.53, 14.924], [8.626, 5.834, 8.906], [6.184, 5.732, 13.883], [5.597, 1.632, 14.946], [2.103, 2.492, 22.493], [6.003, 9.724, 16.679], [3.978, 10.1, 18.405], [5.684, 8.881, 18.933], [7.352, 8.889, 22.066], [2.101, 6.303, 20.971], [0.352, 8.89, 22.069], [0.352, 3.639, 22.068], [7.352, 7.416, 20.678], [9.154, 0.789, 18.802], [0.351, 10.141, 20.484], [8.49, 10.411, 15.24], [0.353, 2.168, 20.678], [5.603, 7.744, 22.492], [0.353, 4.891, 20.486], [5.522, 7.352, 12.973], [9.1, 10.183, 22.439], [3.468, 8.524, 17.417], [2.104, 6.068, 18.661], [0.635, 8.272, 17.496], [9.101, 2.492, 22.492], [7.408, 1.573, 17.201], [3.853, 8.889, 22.069], [7.351, 2.167, 20.678], [5.471, 1.942, 16.835], [5.601, 6.303, 20.97], [4.081, 6.305, 16.744], [2.013, 0.574, 18.759], [5.454, 6.196, 18.861], [7.31, 6.838, 16.607], [2.102, 7.743, 22.494], [9.463, 9.353, 13.123], [5.601, 1.054, 20.968], [9.102, 7.742, 22.494], [3.658, 1.011, 16.904], [0.417, 0.561, 16.648], [3.85, 4.889, 20.487], [0.186, 9.99, 18.399], [7.351, 10.14, 20.482], [2.116, 7.164, 16.496], [3.85, 10.139, 20.485], [1.122, 6.797, 11.74], [2.099, 10.184, 22.442], [2.101, 1.054, 20.969], [0.352, 7.417, 20.679], [9.102, 1.054, 20.967], [5.602, 2.493, 22.493], [5.601, 4.935, 22.444], [8.766, 8.939, 18.121], [9.332, 5.993, 18.832], [7.352, 3.639, 22.069], [3.852, 2.167, 20.679], [10.387, 3.075, 17.345], [3.852, 7.416, 20.682], [7.35, 4.89, 20.485], [2.099, 4.934, 22.445], [9.236, 7.199, 17.266], [9.102, 6.303, 20.969], [7.225, 10.255, 18.36], [0.217, 5.882, 16.706], [5.518, 0.989, 18.82], [1.909, 1.981, 16.925], [3.918, 4.984, 18.314], [9.101, 4.932, 22.442], [2.299, 3.556, 18.1], [9.21, 1.686, 16.418], [5.602, 10.185, 22.442], [0.479, 4.76, 18.358], [5.546, 7.585, 17.394], [3.852, 3.638, 22.07], [3.178, 2.76, 12.275], [6.406, 3.499, 14.27], [4.997, 3.758, 17.215], [1.762, 5.666, 13.426], [4.214, 4.988, 14.721], [10.093, 7.585, 12.597], [9.235, 2.465, 14.653], [0.107, 4.221, 14.961], [7.139, 8.424, 14.161], [4.61, 8.937, 13.883], [2.206, 5.413, 15.391], [9.007, 0.89, 13.421], [6.096, 10.231, 14.697], [7.823, 6.44, 14.655]]}, "run_times": ["melt and quench of 2 cells with the learned potential PET-MAD, 64 runs (158 atoms): 2,712 to 5,168 s each on 4 vCPUs (AMD EPYC, Intel Xeon).", "r²SCAN relaxation, 124 runs (158 atoms): 103 to 993 s each on 16 vCPUs (AMD EPYC, Intel Xeon).", "HSE06 single point, 3 runs (158 atoms): 887 to 1,082 s each on 16 vCPUs (Intel Xeon)."]}